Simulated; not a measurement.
{"formula": "Ag3MnO4", "space_group": "C2/c", "property": "electric field gradients and quadrupole couplings", "method": {"name": "r²SCAN+U (U = 1.7 eV on Mn)", "program": "dft", "known_error": "In our tests on 74 crystals, none a known magnet or with a U, 83 quadrupole couplings lay typically 10% from the measured ones, but small ones can be far off, and in four salts with nearly degenerate d orbitals Fe's Mössbauer splittings were mostly 1.6 to 3 times too large."}, "notes": ["The gradients are for atoms at rest. Vzz is the tensor's principal value of largest size. A coupling is the size of eQVzz/h, for the isotope's tabulated quadrupole moment Q (Stone, IAEA, INDC(NDS)-0833, 2021). A site's number counts its element's sites in the structure's order.", "The gradients are those of the magnetic state, whose order, uneven filling of the orbitals or slight distortion can give a site a gradient or an asymmetry that the structure's symmetry forbids. Where it makes a site's atoms differ, the largest is given. An NQR line leaves out the hyperfine field of that order, which would split it.", "The remaining notes are on the crystal's structure and ground state.", "In our tests on oxides, the gap in r²SCAN with a U missed measured ones by 0.5 eV on average, and was about as often too wide as too narrow.", "r²SCAN+U can choose the wrong magnetic order, or give one to a crystal that really has none."], "caution": "Some of these results are doubtful; see the notes after them.", "structure": {"cell": {"a": 10.216, "b": 4.908, "c": 10.24, "beta": 117.31}, "sites": [["Ag", "4a", 0, 0, 0], ["Ag", "8f", 0.2339, 0.451, 0.0924], ["Mn", "4e", 0, 0.5231, 0.25], ["O", "8f", 0.0889, 0.3128, 0.399], ["O", "8f", 0.1236, 0.2866, 0.72]], "relaxed_in": "r²SCAN+U (U = 1.7 eV on Mn)", "starting_structure": "a guess, made by putting other elements into another crystal's structure, and relaxing or resizing it with learned potentials"}, "values": {"sites": {"Ag1": {"Vzz_1e21_V_per_m2": 15.3, "asymmetry": 0.3}, "Ag2": {"Vzz_1e21_V_per_m2": -10.9, "asymmetry": 0.25}, "Mn": {"Vzz_1e21_V_per_m2": 1.67, "asymmetry": 0.95, "Vzz_axis": "at 73° to its shortest bond (to O)", "isotope": "55Mn", "quadrupole_coupling_size_MHz": 13.3, "highest_NQR_line_MHz": 3.55}, "O1": {"Vzz_1e21_V_per_m2": 7.16, "asymmetry": 0.49, "isotope": "17O", "quadrupole_coupling_size_MHz": 4.43, "highest_NQR_line_MHz": 1.27}, "O2": {"Vzz_1e21_V_per_m2": 5.51, "asymmetry": 0.72, "isotope": "17O", "quadrupole_coupling_size_MHz": 3.41, "highest_NQR_line_MHz": 0.945}}}, "ground_state": {"method": "r²SCAN+U", "program": "dft", "energy_above_hull_meV_per_atom": 128, "magnetic_order": "ferromagnetic", "kind_of_order_is_decided_in_this_method": false}, "notes_on_the_results": {"notes": ["By Löwdin's projections, Mn's d orbitals hold 5.10 electrons, and dxy + dx²−y² − (dxz + dyz)/2 − dz² is −0.02, with z along the axis of Vzz. These counts move charge from anions to cations, so they compare only between sites with like neighbours, and to about 0.03 electron. A positive imbalance makes Vzz more positive, but uneven p orbitals, which aren't counted, often outweigh it.", "Where the asymmetry is near 1, Vzz's sign and axis say little.", "The remaining notes are on the crystal's structure and ground state.", "The magnetic order is undecided, since the lowest states are too close to rank with confidence.", "The gap depends on the order: in r²SCAN+U and on the same k-points, another state, with opposed spins and no net moment, has a gap that is 0.36 eV wider.", "The electrons with a U may settle in several states, and this is the lowest that a search found in this cell."]}, "run_times": {"this_property": ["r²SCAN+U single point with electric field gradients (16 atoms, 192 k-points, spin-polarised): 35 s on 16 vCPUs (AMD EPYC).", "r²SCAN+U single point (16 atoms, 192 k-points, spin-polarised): 43 s on 16 vCPUs (AMD EPYC).", "Together these used 21 vCPU-minutes."]}}